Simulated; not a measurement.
{"formula": "Y2Ni3Al", "space_group": "P6_3/mmc", "property": "Bader charges", "method": {"name": "r²SCAN, with Bader's analysis of the density", "program": "our DFT code", "known_error": "In our tests on over 100 crystals, our DFT code's and VASP's mean charges of an element differed by 0.01 e in the median, and by about 0.3 e at most, in perchlorates, where our DFT code's match a calculation with all the electrons."}, "notes": ["A Bader charge is not an oxidation state: in a salt it's usually smaller, and in an alloy it also counts how the atoms share the space.", "Our own script averages the atoms' charges, and gives any maximum of the density on a bond between two like atoms of a non-metal or metalloid to those atoms.", "Electrons between the atoms, as in an electride, count as an atom's unless the density has a maximum there."], "values": {"mean_charges_e": {"Y": 1.47, "Ni": -1.24, "Al": 0.76}, "mean_basin_volumes_Å3": {"Y": 15.0, "Ni": 18.4, "Al": 11.8}}, "structure": {"cell": {"a": 5.278, "c": 8.047}, "sites": [["Y", "4f", "1/3", "2/3", 0.0598], ["Ni", "6h", 0.8324, 0.6648, 0.25], ["Al", "2a", 0, 0, 0]], "relaxed_in": "r²SCAN", "starting_structure": "a calculated one from the Alexandria database"}, "ground_state": {"method": "r²SCAN", "program": "our DFT code", "energy_above_hull_meV_per_atom": 42, "magnetic_order": "none"}, "run_times": {"this_property": ["Our DFT code, r²SCAN single point with Bader charges (12 atoms, 600 k-points): 39 s on 4 vCPUs (AMD EPYC)."]}}